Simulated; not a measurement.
{"material": "Cu(111) on CoSi₂(111) (fluorite structure)", "family": "metal films on silicides and a germanide", "design": {"metal": "Cu(111)", "substrate": "CoSi2(111)"}, "interface": "Cu(111) on CoSi₂(111) (fluorite structure)", "metal_structure": "fcc", "model": "A clean film on a clean face, at 0 K. It is strained to a common cell with at least six of its atoms to a layer, and never to a smaller one or a multiple of that, even where the two lattices match, so it usually meets the face at many different sites. The work of adhesion is the work to part them, or twice the metal's surface energy if that is less. The contact angle follows from it by the Young–Dupré equation.", "method": "r²SCAN+rVV10 with PAW at 450 eV, in the DFT code. The learned potential PET-MAD searched for the face's reconstruction and the film's placing, and DFT relaxed the lowest that it found, with the ceramic's lower half held and the film's outer layers rigid. There is no dipole correction. Each material's crystal and surface energy, and an insulator's band edges, were calculated once beforehand, and aren't among this design's timed runs.", "check_against_measurements": {"summary": "No measurement of wetting was found for these crystals, so the values are unchecked. On insulating oxides and halides, the same method's changes were 0.73 J/m² off, against 0.84 for predicting none.", "properties": {}}, "work_of_adhesion_J_per_m2": 3.27, "work_to_part_J_per_m2": 3.27, "work_to_part_before_sides_relax_J_per_m2": 3.59, "work_to_part_by_PET_MAD_J_per_m2": 2.48, "given_back_as_sides_relax_J_per_m2": {"film": 0.24, "ceramic": 0.08}, "contact_angle_degrees": 40, "metal_surface_energy_J_per_m2": 1.85, "ceramic_surface_energy_mean_of_both_faces_J_per_m2": 1.98, "first_layer_above_highest_ceramic_atom_angstrom": 1.9, "first_layer_to_nearest_ceramic_atom": {"Cu–Si": {"least_angstrom": 2.2, "mean_angstrom": 2.4, "film_atoms": 9, "film_atoms_near_the_least": 7, "near_means_within_angstrom": 0.35}, "Cu–Co": {"least_angstrom": 2.54, "mean_angstrom": 2.82, "film_atoms": 9, "film_atoms_near_the_least": 8, "near_means_within_angstrom": 0.35}}, "in_the_top_angstrom_of_a_cell_of_the_bare_face": "1 Si and 1 Co", "area_angstrom2": 48.8, "film_principal_strains": [-0.0063, -0.0063], "angle_as_laid_between_film_shortest_in_plane_bond_and_face_shortest_repeat_degrees": 0.0, "k_mesh": [4, 4, 1], "crystals": ["CoSi₂ is indexed in Fm-3m, with a = 5.308 Å, as DFT relaxed it. It started from the Crystallography Open Database's entry 1008148, which PET-MAD relaxed first."], "structure_relaxed_by_PET_MAD": {"cell_angstrom": [[3.753, 6.501, 0.0], [-7.506, 0.0, 0.0], [0.0, 0.0, 26.583]], "elements": ["Si", "Si", "Si", "Si", "Co", "Co", "Co", "Co", "Si", "Si", "Si", "Si", "Si", "Si", "Si", "Si", "Co", "Co", "Co", "Co", "Si", "Si", "Si", "Si", "Si", "Si", "Si", "Si", "Co", "Co", "Co", "Co", "Si", "Si", "Si", "Si", "Cu", "Cu", "Cu", "Cu", "Cu", "Cu", "Cu", "Cu", "Cu", "Cu", "Cu", "Cu", "Cu", "Cu", "Cu", "Cu", "Cu", "Cu", "Cu", "Cu", "Cu", "Cu", "Cu", "Cu", "Cu", "Cu", "Cu", "Cu", "Cu", "Cu", "Cu", "Cu", "Cu", "Cu", "Cu", "Cu"], "positions_angstrom": [[0.005, 2.173, 5.5], [1.881, 5.423, 5.5], [-3.748, 2.173, 5.5], [-1.872, 5.423, 5.5], [-1.869, 1.09, 6.154], [0.007, 4.341, 6.154], [-5.623, 1.09, 6.154], [-3.746, 4.341, 6.154], [-3.745, 0.007, 6.939], [-1.869, 3.257, 6.939], [-7.498, 0.007, 6.939], [-5.622, 3.257, 6.939], [-1.876, 1.084, 8.44], [0.0, 4.334, 8.44], [-5.63, 1.084, 8.44], [-3.753, 4.334, 8.44], [-3.753, 0.0, 9.237], [-1.877, 3.25, 9.237], [0.0, 0.0, 9.237], [1.877, 3.25, 9.237], [0.002, 2.167, 10.026], [1.878, 5.418, 10.025], [-3.752, 2.168, 9.93], [-1.875, 5.418, 10.026], [0.001, 6.467, 11.506], [-1.851, 3.258, 11.507], [3.756, 6.496, 11.496], [1.854, 3.257, 11.506], [-0.0, 2.142, 12.409], [1.894, 5.42, 12.402], [-3.753, 2.159, 12.152], [-1.892, 5.419, 12.407], [-1.964, 1.127, 12.927], [0.003, 4.33, 12.888], [-5.542, 1.128, 12.929], [-3.754, 4.227, 12.923], [-3.758, 6.488, 14.095], [1.268, 6.448, 14.89], [-1.276, 10.859, 14.891], [-1.29, 6.451, 14.896], [3.742, 10.82, 15.105], [-2.554, 8.651, 14.896], [1.259, 10.858, 14.897], [2.536, 8.649, 14.898], [-0.007, 8.651, 14.667], [-3.768, 7.905, 16.958], [1.227, 7.93, 16.909], [-5.004, 5.768, 16.958], [-1.258, 7.932, 16.912], [-0.018, 5.793, 17.003], [-2.489, 10.077, 17.003], [-2.54, 5.77, 16.956], [2.458, 10.077, 17.004], [-0.015, 10.081, 16.907], [3.735, 9.369, 19.027], [1.233, 9.369, 19.027], [2.484, 7.202, 19.027], [-1.269, 9.369, 19.027], [-0.018, 7.202, 19.027], [1.233, 5.035, 19.027], [-2.52, 7.202, 19.027], [-1.269, 5.035, 19.027], [-3.771, 5.035, 19.027], [-3.771, 6.48, 21.082], [1.233, 6.48, 21.082], [-1.269, 10.813, 21.082], [-1.269, 6.48, 21.082], [3.735, 10.813, 21.082], [-2.52, 8.646, 21.082], [1.233, 10.813, 21.082], [2.484, 8.646, 21.082], [-0.018, 8.646, 21.082]]}, "structure_relaxed_by_DFT": {"cell_angstrom": [[3.753, 6.501, 0.0], [-7.506, 0.0, 0.0], [0.0, 0.0, 26.583]], "elements": ["Si", "Si", "Si", "Si", "Co", "Co", "Co", "Co", "Si", "Si", "Si", "Si", "Si", "Si", "Si", "Si", "Co", "Co", "Co", "Co", "Si", "Si", "Si", "Si", "Si", "Si", "Si", "Si", "Co", "Co", "Co", "Co", "Si", "Si", "Si", "Si", "Cu", "Cu", "Cu", "Cu", "Cu", "Cu", "Cu", "Cu", "Cu", "Cu", "Cu", "Cu", "Cu", "Cu", "Cu", "Cu", "Cu", "Cu", "Cu", "Cu", "Cu", "Cu", "Cu", "Cu", "Cu", "Cu", "Cu", "Cu", "Cu", "Cu", "Cu", "Cu", "Cu", "Cu", "Cu", "Cu"], "positions_angstrom": [[0.005, 2.173, 5.5], [1.881, 5.423, 5.5], [-3.748, 2.173, 5.5], [-1.872, 5.423, 5.5], [-1.869, 1.09, 6.154], [0.007, 4.341, 6.154], [-5.623, 1.09, 6.154], [-3.746, 4.341, 6.154], [-3.745, 0.007, 6.939], [-1.869, 3.257, 6.939], [-7.498, 0.007, 6.939], [-5.622, 3.257, 6.939], [-1.876, 1.084, 8.44], [0.0, 4.334, 8.44], [-5.63, 1.084, 8.44], [-3.753, 4.334, 8.44], [-3.753, 0.0, 9.237], [-1.877, 3.25, 9.237], [0.0, 0.0, 9.237], [1.877, 3.25, 9.237], [-0.002, 2.161, 10.035], [1.879, 5.419, 10.033], [-3.755, 2.166, 9.946], [-1.883, 5.419, 10.034], [-0.001, 6.484, 11.499], [-1.863, 3.257, 11.502], [3.754, 6.501, 11.5], [1.861, 3.257, 11.5], [-0.003, 2.143, 12.407], [1.893, 5.426, 12.398], [-3.756, 2.165, 12.19], [-1.898, 5.425, 12.404], [-1.948, 1.115, 12.915], [0.0, 4.335, 12.881], [-5.565, 1.118, 12.921], [-3.76, 4.256, 12.913], [-3.768, 6.487, 14.207], [1.249, 6.446, 14.884], [-1.291, 10.848, 14.885], [-1.292, 6.447, 14.892], [3.729, 10.81, 15.085], [-2.562, 8.645, 14.896], [1.244, 10.849, 14.895], [2.518, 8.642, 14.898], [-0.021, 8.647, 14.728], [-3.77, 7.901, 16.944], [1.225, 7.928, 16.92], [-5.0, 5.772, 16.939], [-1.261, 7.93, 16.921], [-0.016, 5.787, 16.987], [-2.494, 10.08, 16.988], [-2.54, 5.772, 16.943], [2.459, 10.078, 16.989], [-0.019, 10.085, 16.92], [3.744, 9.374, 19.011], [1.241, 9.374, 19.011], [2.492, 7.207, 19.011], [-1.261, 9.374, 19.011], [-0.01, 7.207, 19.011], [1.241, 5.04, 19.011], [-2.512, 7.207, 19.011], [-1.261, 5.04, 19.011], [-3.763, 5.04, 19.011], [-3.763, 6.485, 21.067], [1.241, 6.485, 21.067], [-1.261, 10.819, 21.067], [-1.261, 6.485, 21.067], [3.744, 10.819, 21.067], [-2.512, 8.652, 21.067], [1.241, 10.819, 21.067], [2.492, 8.652, 21.067], [-0.01, 8.652, 21.067]]}, "run_times": ["search of a film's placings with PET-MAD (72 atoms): 37 s on 16 vCPUs (Intel Xeon).", "r²SCAN+rVV10 relaxation of a slab, 5 runs (36 to 72 atoms): 21 to 247 s each on 16 vCPUs (AMD EPYC, Intel Xeon)."]}